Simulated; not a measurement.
{"property": "formation energy and charge levels of a defect in a 2D semiconductor or insulator", "host": "monolayer MoTe₂ (2H)", "formula": "MoTe2", "defect": "Y on a site of Mo", "symbol": "Y_Mo", "series": ["Atoms on a site of Mo, in monolayer MoTe₂, with what is put in changing", "Monolayers with Y on the site of a cation, with the host changing"], "method": "Plane-wave PAW DFT in our DFT code, on a free-standing monolayer that repeats only in its plane, with no symmetry and no vibrations. r²SCAN+rVV10 made 63 rough relaxations in a cell of 36 sites at one k-point, from different sites, remade bonds, random moves and net spins, and from the lowest neutral shapes among 120 relaxations in the learned potential PET-MAD and in another. r²SCAN+rVV10 relaxed the lowest few at each charge in the main cell of 108 sites at Γ, and HSE06, which has no dispersion here, relaxed the lowest few of those, and each charge's shape at the next. r²SCAN+rVV10 also tried HSE06's lowest. rev-vdW-DF2 relaxed only r²SCAN+rVV10's lowest, or failing that HSE06's. Each of these three functionals has its own lattice, which is held. Forces were brought under 0.025 eV/Å. The charges from −2 to +2 were tried. The screened hybrid is a single point on HSE06's structure. It is r²SCAN with a share of exact exchange that follows the sheet's calculated screening, from 5% at short range to 100% at long range. Spin–orbit coupling is only in the values that name it, which are single points with any moment along the normal. Each listed charge's lowest state in the main cell was tested by our DFT code's search for lower electronic states. A charged cell is corrected to a lone defect by our own form of the dielectric-slab correction (after Komsa and others, Phys. Rev. X 4, 031044), with r²SCAN+rVV10's static polarisabilities and the far atoms' potentials. The large cell has 243 sites.", "lab_check_and_known_error": "This kind missed its lab check for levels, sites and ionisation energies, and passed it for the type of doping. The levels were measured by tunnelling in Mo and W dichalcogenides on substrates, while these sheets are free, and are themselves uncertain by 0.1 to 0.35 eV. With spin–orbit shifts added, HSE06's one-electron levels missed 21 measured depths by 0.30 eV on average (14% of the gap, against a mark of 10%), mostly by being shallower, and ordered 87% of clearly different pairs rightly. Its charge transition levels missed 12 by 0.29 eV (15%), the screened hybrid's by 0.27 (14%), and both ordered only 55% rightly. HSE06 had the measured type of doping in 24 of 26 cases, and the site, shape or spin in 10 of 14, some of them measured on thicker crystals, and two hosts' ionisation energies missed by 3% on average. Before doubtful measurements were set aside those were 25 of 29, 10 of 15 and, for three hosts, 6%. No formation energy was checked against a measurement. In r²SCAN+rVV10, and mostly in Mo and W dichalcogenides, a cell about twice as large moved formation energies and levels by 0.02 eV on average (under 1% of the mean energy or gap), though a shallow carrier's can move by 0.2. In that functional VASP repeated 49 formation energies to 0.02 eV on average (0.7% of their mean size), and 99 levels to under 0.01 eV (0.3% of the gap). In 59 cases from across this kind, a search with three times the starts found an HSE06 state that was over 0.1 eV lower (4% of a typical gap) at 10 of 195 charges, by up to 0.85 eV, though at none in a Mo or W dichalcogenide.", "definitions": "A defect counts as named while its guests stay near their sites and no other atom leaves its own by most of a bond. Other defects of the same atoms, such as swaps, weren't searched in full. Charge transition levels are thermodynamic, between the lowest shapes and spins found at each charge, and include the weakly screened energy of charging a sheet in vacuum. Of the band gaps, only the screened hybrid's and G₀W₀'s have that energy too, so a level just beyond another method's edge (a negative depth) can be inside a free sheet's gap. The screened hybrid's depths can be a few tenths of an eV too large, as its gap is mostly wider than G₀W₀'s and lacks spin–orbit coupling. A substrate or a dielectric would narrow the gap, and make donors and acceptors shallower. A carrier spreads over the cell if its mean weight on the outer half of the atoms is over 60% of that on all. A charge that is only such a carrier isn't counted, and a method that doesn't hold a charge has no value for its levels. A defect that is positive at mid-gap acts as a donor, and one that is negative as an acceptor, while a neutral one may still be a deep trap. There two charges are given where a level lies within 0.1 eV, and a neutral defect's spread carrier counts as given up. The screening length is 2π times the in-plane polarisability. One-electron levels are Kohn–Sham eigenvalues above that method's valence band, aligned by the far atoms with no charge correction. They're among the ten bands on either side of the last filled one, less those that spread over the cell. Without spin or spin–orbit coupling each holds two electrons. HSE06's solid reservoirs have r²SCAN+rVV10's cells, which are scaled to its own minimum unless they hold layers, chains or molecules. In a limit that is rich in one of the host's elements, the monolayer sets the other's, and no further compound is considered. A method in which the monolayer is unstable against its elements has no such limits. Heights count from the bent sheet, and nearest atoms are in Å from the defect's middle, with z along the normal. Moments are Hirshfeld's. A small v is a vacancy.", "notes": ["Y_Mo(0) has another spin within 0.05 eV in HSE06, so its spin is undecided.", "Y_Mo(-1) has another spin within 0.05 eV in HSE06, so its spin is undecided.", "Y_Mo(-1) has opposed moments in HSE06, which favours them, so it may be a broken-symmetry stand-in for the true spin state. Its largest moment is 0.6 μB there, and 0.5 in r²SCAN+rVV10.", "Y_Mo(-2) has opposed moments in HSE06, which favours them, so it may be a broken-symmetry stand-in for the true spin state. Its largest moment is 0.7 μB there, and 0.6 in r²SCAN+rVV10.", "In HSE06 the level to the charge +2 lies well inside the valence band, and isn't listed.", "In the screened hybrid the charge +1 is stable over less than 0.15 eV, which is within the method's error."], "host_values": {"lattice_constants_Å": {"HSE06": [3.512], "r²SCAN+rVV10": [3.54], "rev-vdW-DF2": [3.538]}, "bonds_in_HSE06_Å": {"Mo–Te": [2.7]}, "band_gap_eV": {"HSE06": 1.57, "screened hybrid": 1.9, "r²SCAN+rVV10": 1.17, "rev-vdW-DF2": 1.11, "r²SCAN+rVV10 with spin–orbit coupling": 1.04, "G₀W₀ from r²SCAN, on HSE06's structure": 1.67}, "valence_band_from_the_vacuum_eV": {"HSE06": -5.22, "screened hybrid": -5.4, "r²SCAN+rVV10": -5.08, "rev-vdW-DF2": -5.08, "r²SCAN+rVV10 with spin–orbit coupling": -4.95}, "static_screening_length_in_r²SCAN+rVV10_Å": 67.6, "carriers_trapped_by_the_perfect_sheet": {"about": "In the same cells and methods, the sheet with no defect was searched for a pair of holes or of electrons that traps itself, from joined atoms and broken bonds, and in HSE06 for a single carrier, from a few distortions. A positive depth means that they are lower trapped than in the band, and a negative one that the state is metastable. No barrier to trapping was calculated, and none of this was checked against a measurement.", "states": [{"carriers": "an electron", "structure_in_HSE06": "No bond is made or broken. The largest moment is 0.78 μB, on Mo.", "transition": "(0/-1)", "below_the_conduction_band_eV": {"HSE06": -0.06, "screened hybrid": 0.02}}, {"carriers": "two electrons", "structure_in_HSE06": "No bond is made or broken. The largest moment is 0.80 μB, on Mo.", "transition": "(0/-2)", "below_the_conduction_band_eV": {"HSE06": -0.33, "screened hybrid": -0.24}}]}, "formation_energy_eV_per_formula_unit": {"HSE06": -1.0, "r²SCAN+rVV10": -0.66, "rev-vdW-DF2": -0.53}}, "formation_energy_when_neutral_eV": {"from hcp Y and bcc Mo": {"HSE06": -0.57, "r²SCAN+rVV10": -0.78, "rev-vdW-DF2": -0.39, "r²SCAN+rVV10 in the large cell": -0.79}, "on the two limits": "They are lower bounds, since a guest's own compounds with the host's elements may form first, which can raise them by several eV.", "Mo-rich, with Y from hcp Y": {"HSE06": -0.57, "r²SCAN+rVV10": -0.78, "rev-vdW-DF2": -0.39}, "Te-rich, with Y from hcp Y": {"HSE06": -1.57, "r²SCAN+rVV10": -1.44, "rev-vdW-DF2": -0.93}}, "charge_with_the_Fermi_level_at_mid_gap": {"HSE06": "0 or -1", "screened hybrid": "0 or -1", "r²SCAN+rVV10": "0 or -1", "rev-vdW-DF2": "0 or -1"}, "charges_stable_within_the_gap": {"HSE06": [0, -1, -2], "screened hybrid": [1, 0, -1, -2]}, "charge_transition_levels": [{"transition": "(+1/0)", "from_the_vacuum_eV": {"HSE06": -5.37, "screened hybrid": -5.33, "rev-vdW-DF2": -5.27}, "above_the_valence_band_eV": {"HSE06": -0.15, "screened hybrid": 0.07, "rev-vdW-DF2": -0.19}, "below_the_conduction_band_eV": {"HSE06": 1.72, "screened hybrid": 1.83, "rev-vdW-DF2": 1.3}}, {"transition": "(0/-1)", "from_the_vacuum_eV": {"HSE06": -4.47, "screened hybrid": -4.45, "r²SCAN+rVV10": -4.5, "rev-vdW-DF2": -4.59, "r²SCAN+rVV10 with spin–orbit coupling": -4.48, "r²SCAN+rVV10 in the large cell": -4.51}, "above_the_valence_band_eV": {"HSE06": 0.75, "screened hybrid": 0.95, "r²SCAN+rVV10": 0.57, "rev-vdW-DF2": 0.49, "r²SCAN+rVV10 with spin–orbit coupling": 0.46, "r²SCAN+rVV10 in the large cell": 0.57}, "below_the_conduction_band_eV": {"HSE06": 0.82, "screened hybrid": 0.96, "r²SCAN+rVV10": 0.6, "rev-vdW-DF2": 0.61, "r²SCAN+rVV10 with spin–orbit coupling": 0.57, "r²SCAN+rVV10 in the large cell": 0.61}}, {"transition": "(-1/-2)", "from_the_vacuum_eV": {"HSE06": -3.85, "screened hybrid": -3.83, "r²SCAN+rVV10": -3.85, "rev-vdW-DF2": -3.97, "r²SCAN+rVV10 with spin–orbit coupling": -3.83, "r²SCAN+rVV10 in the large cell": -3.88}, "above_the_valence_band_eV": {"HSE06": 1.37, "screened hybrid": 1.57, "r²SCAN+rVV10": 1.23, "rev-vdW-DF2": 1.11, "r²SCAN+rVV10 with spin–orbit coupling": 1.12, "r²SCAN+rVV10 in the large cell": 1.2}, "below_the_conduction_band_eV": {"HSE06": 0.2, "screened hybrid": 0.33, "r²SCAN+rVV10": -0.05, "rev-vdW-DF2": 0.0, "r²SCAN+rVV10 with spin–orbit coupling": -0.08, "r²SCAN+rVV10 in the large cell": -0.02}}], "agreement_of_the_methods": "HSE06, r²SCAN+rVV10 and rev-vdW-DF2 agree on the sign of the formation energy from the elements, and span 0.39 eV, or 50% of the largest. HSE06, screened hybrid, r²SCAN+rVV10 and rev-vdW-DF2 agree on its charge at mid-gap, though a level lies close to there. From the vacuum, the 3 functionals' (+1/0) levels span 0.10 eV, or 6% of HSE06's gap. From the vacuum, the 4 functionals' (0/-1) levels span 0.14 eV, or 9% of HSE06's gap. From the vacuum, the 4 functionals' (-1/-2) levels span 0.14 eV, or 9% of HSE06's gap.", "states": [{"charge": 1, "method": "HSE06", "net_spin_μB": 2, "structure": "One Y lies on a site of Mo, with 6 Te at 2.93 (×2) and 2.95 (×4) Å and 6 Mo at 3.65 (×2), 3.69 (×2) and 3.75 (×2) Å.", "largest_moments_μB": ["Mo 0.53", "Mo 0.53", "Mo 0.47", "Mo 0.47", "Mo 0.14", "Mo 0.14", "Y 0.11"], "Bader_charges_e": ["Y +1.66"], "one_electron_levels_in_the_gap_eV": {"HSE06": ["0.41: up, empty, 67% on Mo, 30% on Te", "1.01: up, empty, 75% on Mo, 24% on Te", "1.53: up, empty, 57% on Mo, 42% on Te", "0.48: down, empty, 65% on Mo, 30% on Te, 5% on Y", "0.80: down, empty, 68% on Mo, 27% on Te, 5% on Y", "0.88: down, empty, 63% on Mo, 29% on Te, 7% on Y", "1.50: down, empty, 69% on Mo, 30% on Te"]}, "charge_correction_eV": 0.61, "nearest_atoms": ["Y 0.00 0.00 0.00", "Te -1.95 -1.13 1.88", "Te -1.95 -1.13 -1.88", "Te 0.02 2.30 1.85", "Te 0.02 2.30 -1.85", "Te 2.00 -1.13 1.85", "Te 2.00 -1.13 -1.85", "Mo -1.88 -3.13 0.00", "Mo -3.65 -0.06 0.00", "Mo -1.77 3.24 0.00", "Mo 1.92 -3.16 0.00", "Mo 3.75 -0.10 0.00", "Mo 1.79 3.29 0.00"], "next_states_found": [{"higher_by_eV": {"HSE06": 0.43}, "net_spin_μB": 0, "structure": "One Y lies on a site of Mo, with 6 Te at 2.94 Å and 6 Mo at 3.70 (×3) and 3.71 (×3) Å."}]}, {"charge": 0, "method": "HSE06", "net_spin_μB": 3, "structure": "One Y lies on a site of Mo, with 6 Te at 2.94 Å and 6 Mo at 3.67 Å.", "largest_moments_μB": ["Mo 0.51", "Mo 0.51", "Mo 0.51", "Mo 0.51", "Mo 0.51", "Mo 0.50", "Y 0.16"], "Bader_charges_e": ["Y +1.66"], "one_electron_levels_in_the_gap_eV": {"HSE06": ["0.95: up, empty, 74% on Mo, 25% on Te", "1.53 (×2): up, empty, 56% on Mo, 43% on Te", "0.87 (×2): down, empty, 68% on Mo, 27% on Te, 6% on Y", "0.92: down, empty, 61% on Mo, 31% on Te, 8% on Y"], "r²SCAN+rVV10 with spin–orbit coupling": ["0.33: empty", "0.40 (×2): empty", "0.62: empty"]}, "nearest_atoms": ["Y 0.00 0.00 -0.01", "Te -1.96 -1.13 1.87", "Te 0.00 2.27 1.87", "Te 1.96 -1.13 -1.87", "Te 0.00 2.27 -1.87", "Te 1.96 -1.13 1.87", "Te -1.96 -1.13 -1.87", "Mo 3.67 -0.08 0.00", "Mo -3.67 -0.08 0.00", "Mo -1.77 3.22 0.00", "Mo 1.90 -3.14 0.00", "Mo 1.77 3.22 0.00", "Mo -1.91 -3.14 0.00"], "next_states_found": [{"higher_by_eV": {"HSE06": 0.03}, "net_spin_μB": 1, "structure": "One Y lies on a site of Mo, with 6 Te at 2.94 Å and 6 Mo at 3.68 Å. Its moments are opposed (a broken-symmetry state), so this isn't a true gap between multiplets."}]}, {"charge": -1, "method": "HSE06", "net_spin_μB": 2, "structure": "One Y lies on a site of Mo, with 6 Te at 2.93 Å and 6 Mo at 3.62 (×2), 3.67 (×2) and 3.69 (×2) Å.", "largest_moments_μB": ["Mo 0.63", "Mo 0.60", "Mo 0.57", "Mo -0.48", "Mo 0.45", "Mo 0.39", "Mo -0.11"], "Bader_charges_e": ["Y +1.65"], "one_electron_levels_in_the_gap_eV": {"HSE06": ["0.13: up, filled, 70% on Mo, 27% on Te", "1.13: up, empty, 67% on Mo, 31% on Te", "1.55: up, empty, 55% on Mo, 44% on Te", "0.15: down, filled, 68% on Mo, 28% on Te", "0.95: down, empty, 63% on Mo, 30% on Te, 7% on Y", "1.03: down, empty, 67% on Mo, 28% on Te, 6% on Y"], "r²SCAN+rVV10 with spin–orbit coupling": ["0.09 (×2): filled", "0.44: empty", "0.49: empty", "0.78: empty"]}, "charge_correction_eV": 0.66, "nearest_atoms": ["Y 0.00 0.00 0.00", "Te -0.02 2.25 1.87", "Te -0.02 2.26 -1.88", "Te 1.94 -1.11 1.88", "Te 1.94 -1.11 -1.89", "Te -1.98 -1.12 1.87", "Te -1.98 -1.12 -1.87", "Mo 3.61 0.00 0.00", "Mo 1.78 3.15 0.00", "Mo 1.93 -3.11 0.00", "Mo -1.75 3.23 0.00", "Mo -3.69 -0.08 0.00", "Mo -1.95 -3.13 0.00"], "next_states_found": [{"higher_by_eV": {"HSE06": 0.02}, "net_spin_μB": 0, "structure": "One Y lies on a site of Mo, with 6 Te at 2.93 Å and 6 Mo at 3.63 (×2), 3.67 (×3) and 3.69 Å. Its moments are opposed (a broken-symmetry state), so this isn't a true gap between multiplets."}, {"higher_by_eV": {"HSE06": 0.13}, "net_spin_μB": 4, "structure": "One Y lies on a site of Mo, with 6 Te at 2.94 Å and 6 Mo at 3.71 Å."}]}, {"charge": -2, "method": "HSE06", "net_spin_μB": 1, "structure": "One Y lies on a site of Mo, with 6 Te at 2.92 (×4) and 2.94 (×2) Å and 6 Mo at 3.61 (×2), 3.65 (×2) and 3.70 (×2) Å.", "largest_moments_μB": ["Mo 0.66", "Mo 0.66", "Mo -0.52", "Mo -0.52", "Mo 0.44", "Mo 0.44", "Mo -0.13"], "Bader_charges_e": ["Y +1.64"], "one_electron_levels_in_the_gap_eV": {"HSE06": ["0.07: up, filled, 63% on Mo, 34% on Te", "0.19 (×2): up, filled, 66% on Mo, 30% on Te", "1.34: up, empty, 60% on Mo, 38% on Te", "0.15: down, filled, 72% on Mo, 26% on Te", "0.32: down, filled, 55% on Mo, 37% on Te, 8% on Y", "1.13: down, empty, 66% on Mo, 29% on Te, 5% on Y"], "r²SCAN+rVV10 with spin–orbit coupling": ["0.00: filled", "0.15 (×2): filled", "0.23 (×2): filled", "0.58: empty", "0.96: empty"]}, "charge_correction_eV": 2.65, "nearest_atoms": ["Y 0.00 0.00 0.00", "Te 1.92 -1.10 1.91", "Te 1.92 -1.10 -1.91", "Te -0.01 2.26 -1.88", "Te -0.01 2.26 1.88", "Te -1.96 -1.11 -1.88", "Te -1.96 -1.11 1.88", "Mo 1.85 -3.10 0.00", "Mo 3.61 -0.05 0.00", "Mo -1.88 -3.11 0.00", "Mo 1.76 3.19 0.00", "Mo -1.74 3.27 0.00", "Mo -3.69 -0.12 0.00"], "next_states_found": [{"higher_by_eV": {"HSE06": 0.26}, "net_spin_μB": 3, "structure": "One Y lies on a site of Mo, with 6 Te at 2.93 (×4) and 2.95 (×2) Å and 6 Mo at 3.61 (×2), 3.71 (×2) and 3.73 (×2) Å."}]}], "run_times": ["r²SCAN+rVV10 single point in our DFT code (36 atoms): 14 s on 4 vCPUs (AMD EPYC).", "r²SCAN+rVV10 rough relaxations of the search, up to eight in turn, in our DFT code, 18 runs (36 atoms): 36 to 1,895 s each on 4 vCPUs (AMD EPYC, Intel Xeon).", "relaxations with a learned potential, and not DFT (36 atoms): 6 s on one shared H100.", "relaxations with the learned potential PET-MAD, and not DFT (36 atoms): 65 s on 16 vCPUs (AMD EPYC).", "r²SCAN+rVV10 single point in our DFT code, 5 runs (108 atoms): 43 to 226 s each on 16 vCPUs (AMD EPYC).", "r²SCAN+rVV10 relaxation in our DFT code, 9 runs (108 atoms): 137 to 329 s each on 16 vCPUs (AMD EPYC, Intel Xeon).", "HSE06 single point in our DFT code (108 atoms): 14 s on one H100.", "HSE06 relaxation in our DFT code, 13 runs (108 atoms): 18 to 50 s each on one H200.", "HSE06 relaxation in our DFT code (108 atoms): 30 s on one H100.", "HSE06 search for a lower electronic state in our DFT code (108 atoms): 61 s on one H100.", "screened hybrid single point in our DFT code (108 atoms): 31 s on one H200.", "screened hybrid single point with a search for a lower electronic state in our DFT code (108 atoms): 192 s on one H100.", "rev-vdW-DF2 single point in our DFT code (108 atoms): 26 s on 16 vCPUs (AMD EPYC).", "rev-vdW-DF2 relaxation with a search for a lower electronic state in our DFT code, 5 runs (108 atoms): 230 to 794 s each on 16 vCPUs (AMD EPYC, Intel Xeon).", "HSE06 search for a lower electronic state in our DFT code, 4 runs (108 atoms): 51 to 61 s each on one H200.", "screened hybrid single point with a search for a lower electronic state in our DFT code, 4 runs (108 atoms): 119 to 175 s each on one H200.", "r²SCAN+rVV10 search for a lower electronic state in our DFT code, 3 runs (108 atoms): 414 to 707 s each on 16 vCPUs (AMD EPYC).", "r²SCAN+rVV10 spin–orbit single point in our DFT code (108 atoms): 15 s on one H200.", "r²SCAN+rVV10 spin–orbit single point with a search for a lower electronic state in our DFT code, 3 runs (108 atoms): 56 to 66 s each on one H200.", "r²SCAN+rVV10 single point in our DFT code (243 atoms): 141 s on 32 vCPUs (AMD EPYC).", "r²SCAN+rVV10 relaxation in our DFT code (243 atoms): 44 s on one H100.", "r²SCAN+rVV10 relaxation in our DFT code, 2 runs (243 atoms): 44 to 47 s each on one H200."]}